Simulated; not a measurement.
{"material": "amorphous Fe₇₆Si₁₃B₉Zr₂", "nominal_atomic_percent": {"B": 9.0, "Fe": 76.0, "Si": 13.0, "Zr": 2.0}, "how_its_cells_were_made": "The learned potential PET-OMat-S 1.0 cooled 4 melts of about 100 atoms (starting temperature 2500 to 2700 K) at 69 to 75 K/ps, with its pressure corrected to DFT's, to 45% of their starting temperature, and then to 300 K in a few ps. VASP, in r²SCAN at one k-point, with collinear spin from a ferromagnetic start, then relaxed each glass's atoms and volume at 0 K. So fast a quench leaves more disorder than a real glass has, and the composition may really crystallise or unmix.", "cell": "Number 3 of 4. One cell's values scatter about the glass's.", "atoms_in_the_cell": {"B": 8, "Fe": 75, "Si": 13, "Zr": 2}, "structure": {"method": "A learned potential's quench, relaxed in r²SCAN by VASP.", "cubic_cell_side_angstrom": 10.433, "positions_angstrom": {"B": [[2.23, 4.55, 8.77], [9.73, 9.47, 0.33], [7.77, 6.21, 10.26], [9.3, 2.14, 0.51], [6.04, 0.83, 0.06], [6.92, 3.54, 1.86], [2.75, 1.57, 9.73], [5.83, 8.08, 7.84]], "Fe": [[1.52, 1.5, 3.71], [8.65, 9.46, 5.14], [5.65, 4.88, 2.6], [8.47, 2.32, 2.41], [4.95, 1.31, 7.1], [5.06, 0.28, 4.75], [3.76, 8.49, 0.41], [3.82, 1.23, 3.03], [7.58, 6.68, 1.86], [6.77, 6.3, 8.25], [3.63, 5.75, 3.89], [2.77, 3.59, 0.1], [4.4, 9.15, 6.63], [10.34, 0.62, 1.51], [7.45, 1.06, 4.28], [0.74, 2.28, 9.99], [7.69, 9.22, 7.97], [0.4, 3.15, 1.96], [0.51, 4.68, 10.06], [1.74, 5.26, 1.93], [8.96, 1.39, 6.68], [9.82, 5.11, 2.95], [1.48, 4.2, 4.23], [4.85, 2.19, 9.3], [3.89, 7.49, 8.32], [8.71, 4.44, 0.83], [3.35, 10.42, 8.56], [8.9, 7.21, 4.02], [9.4, 0.51, 9.24], [3.62, 2.77, 5.13], [8.0, 0.29, 0.63], [4.63, 7.99, 4.51], [1.38, 10.34, 10.18], [7.26, 2.47, 0.13], [5.63, 7.02, 10.23], [0.99, 1.04, 7.9], [5.35, 4.45, 4.98], [2.75, 4.81, 6.47], [0.32, 9.07, 3.35], [2.57, 9.35, 4.5], [4.96, 2.81, 1.15], [6.16, 0.77, 2.24], [7.44, 5.5, 6.07], [6.75, 8.0, 5.93], [2.15, 9.85, 2.03], [4.98, 6.34, 6.48], [8.87, 7.29, 6.95], [0.37, 8.03, 5.62], [1.2, 2.55, 5.92], [0.57, 3.79, 7.73], [8.96, 5.42, 8.77], [6.85, 3.71, 8.24], [10.18, 8.48, 9.01], [9.08, 2.94, 8.99], [8.06, 8.25, 10.13], [1.87, 9.13, 7.18], [2.72, 7.53, 2.32], [5.79, 2.66, 3.56], [6.36, 4.68, 0.03], [0.63, 0.16, 5.46], [9.61, 3.01, 4.61], [5.18, 7.22, 2.21], [10.08, 5.38, 5.54], [3.27, 3.53, 2.74], [4.1, 0.42, 0.62], [2.51, 6.22, 10.16], [6.72, 8.88, 3.53], [6.79, 2.65, 5.96], [7.71, 4.34, 3.77], [4.32, 4.97, 9.02], [2.83, 2.69, 7.96], [5.54, 9.64, 9.2], [6.25, 9.13, 1.07], [7.04, 1.13, 8.5], [1.15, 6.64, 3.93]], "Si": [[2.01, 8.34, 9.4], [6.48, 6.48, 4.12], [2.85, 0.71, 6.17], [4.05, 5.38, 1.13], [2.17, 1.68, 1.39], [2.79, 7.27, 5.86], [9.88, 9.64, 7.16], [9.65, 0.74, 3.73], [8.63, 8.93, 2.13], [6.79, 0.08, 6.31], [8.82, 3.79, 6.79], [4.82, 3.71, 7.1], [4.43, 9.43, 2.66]], "Zr": [[0.05, 7.16, 1.03], [1.0, 6.46, 7.82]]}}, "density": {"method": "The volume that VASP's r²SCAN gave after the learned potential's quench.", "known_error": "Against 31 measured amorphous metals it was 3% high on average, and its root-mean-square error in a change was 9%.", "g_per_cm3": 7.05}}